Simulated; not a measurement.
{"formula": "SrTcO4I", "space_group": "C2/m", "property": "effective masses", "method": {"name": "r²SCAN+rVV10 without spin–orbit coupling or phonons, as the bare bands' conductivity masses, averaged over each edge's carriers at 300 K", "program": "The DFT code and BoltzTraP2 26.3.1"}, "notes": ["A carrier's mass is the harmonic mean over directions.", "The distance to the next band is the least at one k-point, among the states within 0.1 eV of the edge.", "Spin–orbit coupling on its heavy atoms can change the masses markedly.", "Values are capped at 50 mₑ. A heavier mass is only rough, and the interpolation's noise can make it far too light.", "Coordinates of k are in the reciprocal axes of the conventional cell.", "The remaining notes are on the crystal's structure and ground state.", "The gap in r²SCAN+rVV10 is typically 20 to 30% too narrow, by our tests.", "With spin–orbit coupling a gap in r²SCAN+rVV10 is usually too narrow, so it needn't be nearer the real one than the gap without."], "caution": "Some of these results are doubtful; see the notes after them.", "structure": {"cell": {"a": 11.392, "b": 7.416, "c": 8.568, "beta": 116.27}, "sites": [["Sr", "4i", 0.2284, 0, 0.1868], ["Tc", "4i", 0.3956, 0, 0.7253], ["O", "4i", 0.3569, 0, 0.5077], ["O", "4i", 0.4373, 0, 0.153], ["O", "8j", 0.1697, 0.3143, 0.2245], ["I", "4i", 0.0523, 0, 0.7696]], "relaxed_in": "r²SCAN+rVV10", "starting_structure": "a calculated one from the Alexandria database"}, "values": {"electron_mass_mₑ": 4.0, "electron_masses_by_direction_mₑ": {"at 2° from the normal to the ab plane": 2.5, "along b": 4.2, "at 2° from a": 9.5}, "electron_density_of_states_mass_mₑ": 3.8, "effective_density_of_conduction_states_at_300_K_per_cm3": 1.9e+20, "conduction_bottom_at": "zone-boundary point k = (1, 0, 0)", "distance_to_the_next_conduction_band_eV": 0.1, "hole_mass_mₑ": 2.6, "hole_masses_by_direction_mₑ": {"along c": 0.91, "along b": 26, "normal to the bc plane": "over 50"}, "hole_density_of_states_mass_mₑ": 9.7, "effective_density_of_valence_states_at_300_K_per_cm3": 7.6e+20, "valence_top_at": "zone-boundary point k = (0.5, 0.5, 0)", "distance_to_the_next_valence_band_eV": 0.0}, "ground_state": {"method": "r²SCAN+rVV10", "program": "dft", "energy_above_hull_meV_per_atom": 27, "magnetic_order": "none"}, "notes_on_the_results": {"notes": ["Holes, whose edge lies at the zone-boundary point k = (0.5, 0.5, 0): 0.91 mₑ along c, 25.5 along b and 94 normal to the bc plane, with a harmonic mean of 2.62. Their density-of-states mass, with all bands and valleys, is 9.73 mₑ. At the edge's own wavevector, the next band lies 0.26 eV lower. Among the states within 0.1 eV of the edge, that vertical distance falls to zero.", "With spin–orbit coupling the valence top is at Γ, so the holes' masses may differ from these.", "The remaining notes are on the crystal's structure and ground state.", "The crystal's relaxation moved far from the starting structure."], "on_the_method": {"known_error": "We have no test on bands as narrow as its electrons', whose masses depend strongly on the functional, and whose real carriers often hop as small polarons, while in our tests the holes' masses of nine semiconductors were 13% off HSE06's."}}, "run_times": {"this_property": ["r²SCAN+rVV10 single point with band energies, 5 runs (14 atoms, 36 k-points): from 8 s (bands at 48 k-points) to 30 s (bands at 320 k-points) on 16 vCPUs (Intel Xeon), summing to 1.9 min.", "r²SCAN+rVV10 single point with band energies (14 atoms, 36 k-points, bands at 1 k-point): 15 s on 4 vCPUs (Intel Xeon).", "BoltzTraP2, band interpolation and Boltzmann transport (14 atoms, 9 bands, 566 irreducible k-points): 6 s on 4 vCPUs (AMD EPYC).", "Together these used 32 vCPU-minutes."]}}